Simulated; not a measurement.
{"formula": "C", "crystal": "diamond", "space_group": "Fd-3m", "property": "how much a point defect lowers the lattice thermal conductivity", "of": {"defect": "Ni on C's site", "site": "8a (0.125, 0.125, 0.125)", "charge": 0, "unpaired_electrons": 0, "masses_amu": {"Ni": 58.7, "C": 12.0}, "1e20_per_cm3_as_percent_of_the_atoms": 0.056}, "method": {"programs": "VASP 6.6.1, with our own scripts for the relaxations and force constants", "steps": ["The defect's spin and starting structure were taken from a separate search of ours in VASP, among several structures. By that search's energies in r²SCAN, set against HSE06's band edges, this is its stable charge for Fermi levels from 1.78 to 2.72 eV above the valence-band top, in a gap of 5.3 eV.", "The aim was to relax it in r²SCAN in supercells of 64 and 216 sites, and in HSE06 and PBEsol in 64, and to take its force constants from moving the nearby atoms by ±0.02 Å, for its scattering of phonons. The runs have a cutoff of 420 eV and one k-point, away from Γ, but for r²SCAN's relaxation in the small supercell, which has 4 symmetric ones."], "sites_in_the_supercells": {"small": 64, "large": 216}}, "no_result": "Relaxed in r²SCAN, in the small supercell, its highest filled level lies only 0.02 eV below the lowest empty one of that spin. Its vibrations would then mix those levels, which force constants don't describe.", "structure": {"host": {"cell_in_Å": {"r²SCAN": {"a": 3.561}, "HSE06": {"a": 3.543}, "PBEsol": {"a": 3.555}}, "sites_in_r²SCAN": [["C", "8a", 0.125, 0.125, 0.125]], "origin_choice": 2, "starting_structure": "a measured one from the Crystallography Open Database"}}, "run_times": ["r²SCAN relaxation in VASP, 2 runs (64 atoms): 122 to 550 s each on 32 vCPUs (AMD EPYC, Intel Xeon).", "r²SCAN relaxation in VASP (64 atoms): 817 s on 16 vCPUs (AMD EPYC)."]}